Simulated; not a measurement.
{"step": "NbH2Cp2* → NbH2(Cp)* + (Cp)*", "abbreviations": {"Cp": "cyclopentadienyl, C5H5"}, "face": "NbSi₂(10-12)", "about": "Part of a network of reactions for the thermal atomic layer deposition of NbSi2 on itself. The slab was cut from the crystal at rev-vdW-DF2's lattice (a = 4.810, c = 6.607 Å), and is 7.6 Å thick, with its lowest 52% of atoms held and Si outermost. In rev-vdW-DF2 it had the lowest surface energy, by only 1 to 3%, of 24 endings of 6 low-index faces that aren't polar, each in its smallest cell, at chemical potentials midway between those of the film's equilibria with its two neighbouring solids. In rev-vdW-DF2's tests of this slab with Cl, CO and an adatom, a finer k-mesh than the energies' moved an energy of adsorption by up to 0.006 eV (0.5%), a wider cell (where the site was the same) by 0.01 eV (1.0%), and more held layers by 0.03 eV (2.5%), where the percentages are of those energies' mean size.", "method": "Plane-wave PAW DFT in our DFT code. rev-vdW-DF2 made the structures and vibrations, from starts that learned potentials proposed, and r²SCAN+rVV10, optB88-vdW and RPBE are single points on those structures. optB88-vdW is close kin to rev-vdW-DF2, so their agreement shows little, and RPBE has no dispersion, so it binds large fragments too weakly. A star marks what is adsorbed. Each fragment is alone in its cell on a clean face, where a film that grows is crowded and rough. Energies are electronic, with no zero-point energy unless they say so. The slab is Nb36Si80, with its lowest 60 atoms held, in a cell of 2.05 nm² by 25 Å, with a dipole correction. Its k-mesh is 2×2 shifted for structures and 2×2 shifted for energies, which are extrapolated from a Gaussian smearing of 0.2 eV. Each energy had a search for lower electronic states. rev-vdW-DF2's also tested for a magnet, and the other methods have spin only where it found one. Wavenumbers are with the slab held still, so by the reduced mass the stretch of a bond to one of its atoms is too low, by up to about half where that atom is much the lighter. Reactants and products are each at their lowest found, and apart, from runs that aren't among those timed here. Atoms count as bonded within 1.22 times the sum of their covalent radii plus 0.1 Å, and hollows of different stacking aren't told apart.", "search": "The learned potential PET-MAD began 96 scans, and refined the lowest, which it also tried at 72 other places. Another learned potential climbed from 32 copies of the lowest tops. DFT tried 3 of the lowest paths, and a lower one may exist. Moves between sites and conformers are taken to be faster than the step. One calculator jumped between all these structures, which is the likely cause of any warning on its trajectory's energy. This is a second and harder search, whose top is given in place of the first one's.", "known_errors": ["Against 15 barriers of small molecules on Ru, Rh, Ir and NiAl, derived from measurements (three are those of functionals that match molecular beams, one of them RPBE), the mean absolute error was 0.41 eV (46% of the mean size) in rev-vdW-DF2, 0.50 (55%) in r²SCAN+rVV10, 0.35 (39%) in optB88-vdW and 0.16 (18%) in RPBE. On average rev-vdW-DF2 put the 7 from the gas 0.56 eV (77%) too low, the 5 splittings on the surface 0.29 eV (31%) too low and the 3 recombinations 0.28 eV (22%) too high. In rev-vdW-DF2, 29 differences between them of over 0.2 eV (0.87 on average) were 58% off, and 86% had the right sign. So rev-vdW-DF2 missed our pass mark (0.2 eV and 25%, with differences under 50% off and 85% right in sign). RPBE met it. Trends between faces are barely tested. No measured case had a halogen, a precursor or a large ligand, or was on Mo or a silicide.", "In all 26 whole reactions that were checked against tabulated enthalpies (of metal halides, carbonyls and RuO₄), all four methods put the way from the gaseous precursor to the film too far uphill, by a mean 1.6 to 1.9 eV a molecule (47% to 57% of the mean size). Their spread doesn't show this error, and how it's shared among the steps is unknown.", "A random 162 steps were searched again on PET-MAD alone, about three times as hard and from another seed. In rev-vdW-DF2 its top was over 0.1 eV lower (about 14% of a typical barrier) in 24, and that much higher in 11. Only 10 of the lower ones were converged saddles that lead to the products, and those were at most 0.5 eV lower.", "As a test of the program alone, VASP made r²SCAN+rVV10 single points on the same structures for 1099 steps of smaller fragments without spin. Its barriers differed from our DFT code's by a mean 0.004 eV (0.6% of their mean size), and by at most 0.03."], "outcome": "The top is a saddle that was converged on DFT's forces, with a negative curvature along its mode. DFT relaxations from its two sides gave the structures before and after it. Those could stop at 0.05 eV/Å, so either may be a shelf and no true minimum.", "top_above_the_reactants_eV": {"rev-vdW-DF2": 0.7, "r²SCAN+rVV10": 0.67, "optB88-vdW": 0.78, "RPBE": 1.1, "range": "0.43 eV, 53% of their mean size (0.11 eV without RPBE)"}, "reaction_energy_eV": {"rev-vdW-DF2": -0.92, "r²SCAN+rVV10": -0.97, "optB88-vdW": -0.84, "RPBE": -0.66, "range": "0.31 eV, 37% of their mean size (0.13 eV without RPBE)", "signs": "agree"}, "rates": {"about": "By transition-state theory, at kT/h over the highest in free energy of the top and the two sides, with no tunnelling, diffusion or count of equivalent paths. Where two fragments meet, a constant is per site, and is to be multiplied by both coverages. The adsorbate's atoms vibrate harmonically on a rigid slab, with imaginary modes and those under 50 cm⁻¹ raised to that, which understates the entropy of what is loosely bound.", "°C": [200, 300, 400], "forward": {"rev-vdW-DF2_zero_point_change_to_the_top_eV": -0.09, "rev-vdW-DF2_prefactor_over_the_top_at_300_°C_per_s": "2.2e+12", "log10_rate_constant_per_s": {"rev-vdW-DF2": [5.7, 6.9, 7.8], "r²SCAN+rVV10": [6.1, 7.3, 8.1], "optB88-vdW": [4.9, 6.3, 7.2], "RPBE": [1.5, 3.4, 4.8], "range": [4.6, 3.9, 3.3], "range_without_RPBE": [1.2, 1.0, 0.9]}}, "backward": {"rev-vdW-DF2_zero_point_change_to_the_top_eV": -0.02, "rev-vdW-DF2_prefactor_over_the_top_at_300_°C_per_s": "1.4e+12", "log10_rate_constant_per_s": {"rev-vdW-DF2": [-5.0, -2.0, 0.1], "r²SCAN+rVV10": [-5.2, -2.1, 0.0], "optB88-vdW": [-4.9, -1.9, 0.2], "RPBE": [-6.5, -3.3, -1.0], "range": [1.6, 1.4, 1.2], "range_without_RPBE": [0.3, 0.2, 0.2]}}}, "in_rev-vdW-DF2": {"apart": {"NbH2Cp2*": "Nb to 1 Nb and 1 Si; H to 1 Nb", "NbH2(Cp)*": "Nb to 3 Nb and 3 Si; H to 2 Nb (×2)", "(Cp)*": "C to 1 Nb (×2); C to 1 Si"}, "along_the_path": {"before": {"eV_against_the_top_on_the_structures_mesh": -0.01, "parting_Nb1–C2_Å": 2.72, "bonded": "Nb to 3 Nb and 3 Si; C to 1 Si; C to 1 Nb and 1 Si; C to 1 Nb; H to 1 Nb (×2)"}, "top": {"eV_against_the_top_on_the_structures_mesh": 0.0, "parting_Nb1–C2_Å": 3.05, "bonded": "Nb to 3 Nb and 3 Si; C to 1 Si; C to 1 Nb and 1 Si; C to 1 Nb; H to 1 Nb (×2)"}, "after": {"eV_against_the_top_on_the_structures_mesh": -0.08, "parting_Nb1–C2_Å": 3.67, "bonded": "Nb to 3 Nb and 3 Si; C to 1 Si; C to 1 Nb (×2); H to 1 Nb (×2)"}}, "at_the_top": {"bonds_to_the_slab_Å": {"Nb1–Si(s)": [2.41, 2.56, 3.06], "Nb1–Nb(s)": [3.23, 3.29, 3.36], "C2–Si(s)": [2.25], "C4–Si(s)": [2.33], "C4–Nb(s)": [2.58], "C6–Nb(s)": [2.53], "H22–Nb(s)": [2.08], "H23–Nb(s)": [1.92]}, "own_bonds_Å": {"C2–C4": 1.48, "C4–C6": 1.44, "C6–C8": 1.44, "C2–C10": 1.44, "C8–C10": 1.37, "Nb1–C12": 2.42, "Nb1–C14": 2.4, "C12–C14": 1.42, "Nb1–C16": 2.41, "C14–C16": 1.43, "Nb1–C18": 2.44, "C16–C18": 1.42, "Nb1–C20": 2.44, "C12–C20": 1.43, "C18–C20": 1.42, "Nb1–H22": 1.9, "Nb1–H23": 1.92}, "bader_charge_e": -0.5, "bader_charges_e": {"Nb1": 1.26, "C2": -0.27, "C4": -0.26, "C6": -0.18, "C8": -0.03, "C10": -0.03, "C12": -0.14, "C14": -0.14, "C16": -0.14, "C18": -0.12, "C20": -0.15}, "work_function_eV": {"clean": 4.98, "with_it": 4.3}, "d_band_centre_of_the_bonded_atoms_when_clean_eV": 0.62, "largest_move_of_a_slab_atom_Å": 0.93, "wavenumbers_cm-1": "44 66 78 95 103 136 139 146 155 184 203 224 312 324 328 531 556 567 585 591 598 731 735 768 788 795 800 810 816 819 828 837 876 887 893 935 953 980 995 1007 1040 1048 1049 1052 1058 1100 1111 1236 1248 1259 1270 1312 1347 1359 1376 1413 1416 1421 1474 3070 3083 3100 3118 3128 3135 3142 3149 3158 3174", "structure_Å": "Nb1 0.00 0.00 1.13; C2 0.35 -2.81 2.27; H3 1.25 -2.34 2.68; C4 0.45 -4.10 1.56; H5 1.41 -4.60 1.40; C6 -0.80 -4.80 1.76; H7 -0.87 -5.89 1.78; C8 -1.64 -3.94 2.56; H9 -2.66 -4.18 2.87; C10 -0.95 -2.80 2.90; H11 -1.35 -2.00 3.51; C12 -1.04 1.77 2.41; H13 -1.87 2.37 2.05; C14 -1.14 0.57 3.16; H15 -2.07 0.07 3.42; C16 0.18 0.17 3.53; H17 0.45 -0.70 4.12; C18 1.09 1.12 3.00; H19 2.18 1.09 3.10; C20 0.35 2.11 2.30; H21 0.76 2.99 1.81; H22 -1.62 -0.97 0.92; H23 1.89 -0.29 1.07; Si(s) 0.35 -0.31 -1.90; Nb(s) 1.19 2.15 -1.16; Nb(s) -1.98 -1.43 -1.07; Nb(s) 2.57 -0.75 -0.67; Si(s) -1.32 1.21 -0.49; Si(s) 0.34 -2.31 0.07; Nb(s) -0.67 -4.45 -0.74"}}, "notes": ["Whatever has over nine atoms other than H is in a wider cell than the rest. Each energy is taken against its own cell's clean slab."], "doubts": ["Some of these results are doubtful; see the notes after them."], "notes_on_the_results": {"doubts": ["NbH2(Cp)* moves an atom of the slab by 1.54 Å, so it doesn't simply lie on the face as that was cut.", "On a rigid slab the saddle has no imaginary mode, so its lowest one is left out of the rates.", "The top moves an atom of the slab by 0.93 Å, so it doesn't simply lie on the face as that was cut."]}, "run_times": ["a search for a fragment's poses with the learned potential PET-MAD (139 atoms): 4,401 s on 16 vCPUs (Intel Xeon 6975P-C).", "a search for a step's saddles with the learned potential PET-MAD (139 atoms): 4,447 s on 16 vCPUs (Intel Xeon 6975P-C).", "rev-vdW-DF2 search for a saddle and its ends in our DFT code, with the learned potential PET-MAD choosing the steps, 2 runs (139 atoms): 678 to 5,787 s each on 16 vCPUs (AMD EPYC 9755).", "rev-vdW-DF2 relaxation of a slab in our DFT code (116 atoms): 73 s on 16 vCPUs (AMD EPYC).", "rev-vdW-DF2 single point on a slab in our DFT code, with a search for lower electronic states, 3 runs (116 to 139 atoms): 48 to 499 s each on 16 vCPUs (AMD EPYC, AMD EPYC 9755).", "r²SCAN+rVV10 single point on a slab in our DFT code, with a search for lower electronic states, 2 runs (116 to 139 atoms): 156 to 242 s each on 16 vCPUs (AMD EPYC, AMD EPYC 9755).", "optB88-vdW single point on a slab in our DFT code, with a search for lower electronic states, 2 runs (116 to 139 atoms): 54 to 102 s each on 16 vCPUs (AMD EPYC, AMD EPYC 9755).", "RPBE single point on a slab in our DFT code, with a search for lower electronic states, 2 runs (116 to 139 atoms): 42 to 52 s each on 16 vCPUs (AMD EPYC, Intel Xeon 6975P-C).", "searches for saddles and their ends with a learned potential, and not DFT (139 atoms): 13 s on one shared H100.", "rev-vdW-DF2 force constants of an adsorbate by finite differences in our DFT code, 4 runs (139 atoms): 1,109 to 2,071 s each on 16 vCPUs (AMD EPYC 9755, Intel Xeon 6975P-C)."]}